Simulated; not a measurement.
{"series": "dissociative adsorption, as the site changes (reaction: CCl₄(g) → CCl₃* + Cl*; crystal: GaAs; face: (110); cover of the other sites: none)", "what_changes": "the site", "about": "These values are gathered from the members' own records, and the series may have further members that aren't given here. A pair of members is compared in the methods that have both. The methods disagree on it if two put it in opposite orders, each by more than any stated margin, and it's otherwise too close to tell if one is within that margin. Signs are counted likewise. A percentage is null where the mean size is within the margin. Agreement between methods doesn't show that they're right.", "quantities": [{"quantity": "the barrier from the lowest earlier minimum on the surface to the saddle, in eV", "methods_and_checks": ["Plane-wave PAW DFT on slabs in the DFT code, with no zero-point terms. A learned potential proposed the structures, r²SCAN+rVV10 converged them, and any other method is a single point on those. This sort of step missed our check against measurements. Against 3 measured activation energies of hydrides' and HCl's sticking on Si(001) and Ge(001), with zero-point terms added and the lowest of our mechanisms for each, r²SCAN+rVV10 was off by 0.33 eV on average (98% of their mean size), and too low in each. On the same structures the error was 0.26 eV (77%) in HSE06-D3(BJ), 0.21 eV (62%) in rev-vdW-DF2, 0.19 eV (57%) in RPBE. An apparent activation energy of sticking is only a rough measure of the saddle's energy from the gas. RPBE has no dispersion term, so can put a state that dispersion binds, as it does a large adsorbed molecule, far too high. The methods' agreement is therefore also counted without it."], "members": [{"member": "at two bonded surface atoms (bare Ga and bare As)", "r²SCAN+rVV10": 0.43, "HSE06-D3(BJ)": 0.73, "rev-vdW-DF2": 0.4, "RPBE": 0.5}, {"member": "at two top atoms that face each other across a trough (bare Ga and bare As)", "note": "Its own record lists a doubt.", "r²SCAN+rVV10": 0.39, "HSE06-D3(BJ)": 0.72, "rev-vdW-DF2": 0.41, "RPBE": 0.56}], "agreement": {"margin": 0.03, "all methods but RPBE": {"on_each_member's_sign": {"agree": 2, "disagree": 0}, "on_each_pair's_order": {"agree": 0, "disagree": 0, "too_close_to_tell": 1}}, "all methods": {"on_each_member's_sign": {"agree": 2, "disagree": 0}, "on_each_pair's_order": {"agree": 0, "disagree": 1}}, "HSE06-D3(BJ) against r²SCAN+rVV10": {"on_each_member's_sign": {"agree": 2, "disagree": 0}, "on_each_pair's_order": {"agree": 0, "disagree": 0, "too_close_to_tell": 1}, "mean_difference": 0.315, "mean_absolute_difference_as_percent_of_the_mean_size": 76.8, "mean_absolute_difference_in_changes_between_members_as_percent_of_their_mean_size": 75.0}, "rev-vdW-DF2 against r²SCAN+rVV10": {"on_each_member's_sign": {"agree": 2, "disagree": 0}, "on_each_pair's_order": {"agree": 0, "disagree": 0, "too_close_to_tell": 1}, "mean_difference": -0.005, "mean_absolute_difference_as_percent_of_the_mean_size": 6.1, "mean_absolute_difference_in_changes_between_members_as_percent_of_their_mean_size": 125.0}, "RPBE against r²SCAN+rVV10": {"on_each_member's_sign": {"agree": 2, "disagree": 0}, "on_each_pair's_order": {"agree": 0, "disagree": 1}, "mean_difference": 0.12, "mean_absolute_difference_as_percent_of_the_mean_size": 29.3, "mean_absolute_difference_in_changes_between_members_as_percent_of_their_mean_size": 250.0}}}, {"quantity": "the largest rise on the whole way from the reactants to the products, any desorption included, in eV", "methods_and_checks": ["Plane-wave PAW DFT on slabs in the DFT code, with no zero-point terms. A learned potential proposed the structures, r²SCAN+rVV10 converged them, and any other method is a single point on those. This sort of step missed our check against measurements. Against 3 measured activation energies of hydrides' and HCl's sticking on Si(001) and Ge(001), with zero-point terms added and the lowest of our mechanisms for each, r²SCAN+rVV10 was off by 0.33 eV on average (98% of their mean size), and too low in each. On the same structures the error was 0.26 eV (77%) in HSE06-D3(BJ), 0.21 eV (62%) in rev-vdW-DF2, 0.19 eV (57%) in RPBE. An apparent activation energy of sticking is only a rough measure of the saddle's energy from the gas. RPBE has no dispersion term, so can put a state that dispersion binds, as it does a large adsorbed molecule, far too high. The methods' agreement is therefore also counted without it."], "members": [{"member": "at two bonded surface atoms (bare Ga and bare As)", "r²SCAN+rVV10": 0.43, "HSE06-D3(BJ)": 0.73, "rev-vdW-DF2": 0.4, "RPBE": 0.79}, {"member": "at two top atoms that face each other across a trough (bare Ga and bare As)", "note": "Its own record lists a doubt.", "r²SCAN+rVV10": 0.39, "HSE06-D3(BJ)": 0.72, "rev-vdW-DF2": 0.41, "RPBE": 0.84}], "agreement": {"margin": 0.03, "all methods but RPBE": {"on_each_member's_sign": {"agree": 2, "disagree": 0}, "on_each_pair's_order": {"agree": 0, "disagree": 0, "too_close_to_tell": 1}}, "all methods": {"on_each_member's_sign": {"agree": 2, "disagree": 0}, "on_each_pair's_order": {"agree": 0, "disagree": 1}}, "HSE06-D3(BJ) against r²SCAN+rVV10": {"on_each_member's_sign": {"agree": 2, "disagree": 0}, "on_each_pair's_order": {"agree": 0, "disagree": 0, "too_close_to_tell": 1}, "mean_difference": 0.315, "mean_absolute_difference_as_percent_of_the_mean_size": 76.8, "mean_absolute_difference_in_changes_between_members_as_percent_of_their_mean_size": 75.0}, "rev-vdW-DF2 against r²SCAN+rVV10": {"on_each_member's_sign": {"agree": 2, "disagree": 0}, "on_each_pair's_order": {"agree": 0, "disagree": 0, "too_close_to_tell": 1}, "mean_difference": -0.005, "mean_absolute_difference_as_percent_of_the_mean_size": 6.1, "mean_absolute_difference_in_changes_between_members_as_percent_of_their_mean_size": 125.0}, "RPBE against r²SCAN+rVV10": {"on_each_member's_sign": {"agree": 2, "disagree": 0}, "on_each_pair's_order": {"agree": 0, "disagree": 1}, "mean_difference": 0.405, "mean_absolute_difference_as_percent_of_the_mean_size": 98.8, "mean_absolute_difference_in_changes_between_members_as_percent_of_their_mean_size": 225.0}}}, {"quantity": "the saddle's energy from the gas, in eV"}, {"quantity": "the adsorption energy, in eV", "methods_and_checks": ["Plane-wave PAW DFT on slabs in the DFT code, with no zero-point terms. A learned potential proposed the structures, r²SCAN+rVV10 converged them, and any other method is a single point on those. This sort of step missed our check against measurements. Against 3 measured activation energies of hydrides' and HCl's sticking on Si(001) and Ge(001), with zero-point terms added and the lowest of our mechanisms for each, r²SCAN+rVV10 was off by 0.33 eV on average (98% of their mean size), and too low in each. On the same structures the error was 0.26 eV (77%) in HSE06-D3(BJ), 0.21 eV (62%) in rev-vdW-DF2, 0.19 eV (57%) in RPBE. An apparent activation energy of sticking is only a rough measure of the saddle's energy from the gas. RPBE has no dispersion term, so can put a state that dispersion binds, as it does a large adsorbed molecule, far too high. The methods' agreement is therefore also counted without it."], "members": [{"member": "at two bonded surface atoms (bare Ga and bare As)", "r²SCAN+rVV10": -0.45, "HSE06-D3(BJ)": -0.57, "rev-vdW-DF2": -0.38, "RPBE": 0.29}, {"member": "at two top atoms that face each other across a trough (bare Ga and bare As)", "note": "Its own record lists a doubt.", "r²SCAN+rVV10": -0.45, "HSE06-D3(BJ)": -0.57, "rev-vdW-DF2": -0.38, "RPBE": 0.29}], "agreement": {"margin": 0.03, "all methods but RPBE": {"on_each_member's_sign": {"agree": 2, "disagree": 0}, "on_each_pair's_order": {"agree": 0, "disagree": 0, "too_close_to_tell": 1}}, "all methods": {"on_each_member's_sign": {"agree": 0, "disagree": 2}, "on_each_pair's_order": {"agree": 0, "disagree": 0, "too_close_to_tell": 1}}, "HSE06-D3(BJ) against r²SCAN+rVV10": {"on_each_member's_sign": {"agree": 2, "disagree": 0}, "on_each_pair's_order": {"agree": 0, "disagree": 0, "too_close_to_tell": 1}, "mean_difference": -0.12, "mean_absolute_difference_as_percent_of_the_mean_size": 26.7, "mean_absolute_difference_in_changes_between_members_as_percent_of_their_mean_size": null}, "rev-vdW-DF2 against r²SCAN+rVV10": {"on_each_member's_sign": {"agree": 2, "disagree": 0}, "on_each_pair's_order": {"agree": 0, "disagree": 0, "too_close_to_tell": 1}, "mean_difference": 0.07, "mean_absolute_difference_as_percent_of_the_mean_size": 15.6, "mean_absolute_difference_in_changes_between_members_as_percent_of_their_mean_size": null}, "RPBE against r²SCAN+rVV10": {"on_each_member's_sign": {"agree": 0, "disagree": 2}, "on_each_pair's_order": {"agree": 0, "disagree": 0, "too_close_to_tell": 1}, "mean_difference": 0.74, "mean_absolute_difference_as_percent_of_the_mean_size": 164.4, "mean_absolute_difference_in_changes_between_members_as_percent_of_their_mean_size": null}}}, {"quantity": "the reaction energy, in eV", "methods_and_checks": ["Plane-wave PAW DFT on slabs in the DFT code, with no zero-point terms. A learned potential proposed the structures, r²SCAN+rVV10 converged them, and any other method is a single point on those. This sort of step missed our check against measurements. Against 3 measured activation energies of hydrides' and HCl's sticking on Si(001) and Ge(001), with zero-point terms added and the lowest of our mechanisms for each, r²SCAN+rVV10 was off by 0.33 eV on average (98% of their mean size), and too low in each. On the same structures the error was 0.26 eV (77%) in HSE06-D3(BJ), 0.21 eV (62%) in rev-vdW-DF2, 0.19 eV (57%) in RPBE. An apparent activation energy of sticking is only a rough measure of the saddle's energy from the gas. RPBE has no dispersion term, so can put a state that dispersion binds, as it does a large adsorbed molecule, far too high. The methods' agreement is therefore also counted without it."], "members": [{"member": "at two bonded surface atoms (bare Ga and bare As)", "r²SCAN+rVV10": -2.12, "HSE06-D3(BJ)": -2.3, "rev-vdW-DF2": -1.88, "RPBE": -0.79}, {"member": "at two top atoms that face each other across a trough (bare Ga and bare As)", "note": "Its own record lists a doubt.", "r²SCAN+rVV10": -1.52, "HSE06-D3(BJ)": -1.67, "rev-vdW-DF2": -1.29, "RPBE": -0.28}], "agreement": {"margin": 0.03, "all methods but RPBE": {"on_each_member's_sign": {"agree": 2, "disagree": 0}, "on_each_pair's_order": {"agree": 1, "disagree": 0}}, "all methods": {"on_each_member's_sign": {"agree": 2, "disagree": 0}, "on_each_pair's_order": {"agree": 1, "disagree": 0}}, "HSE06-D3(BJ) against r²SCAN+rVV10": {"on_each_member's_sign": {"agree": 2, "disagree": 0}, "on_each_pair's_order": {"agree": 1, "disagree": 0}, "mean_difference": -0.165, "mean_absolute_difference_as_percent_of_the_mean_size": 9.1, "mean_absolute_difference_in_changes_between_members_as_percent_of_their_mean_size": 5.0}, "rev-vdW-DF2 against r²SCAN+rVV10": {"on_each_member's_sign": {"agree": 2, "disagree": 0}, "on_each_pair's_order": {"agree": 1, "disagree": 0}, "mean_difference": 0.235, "mean_absolute_difference_as_percent_of_the_mean_size": 12.9, "mean_absolute_difference_in_changes_between_members_as_percent_of_their_mean_size": 1.7}, "RPBE against r²SCAN+rVV10": {"on_each_member's_sign": {"agree": 2, "disagree": 0}, "on_each_pair's_order": {"agree": 1, "disagree": 0}, "mean_difference": 1.29, "mean_absolute_difference_as_percent_of_the_mean_size": 70.6, "mean_absolute_difference_in_changes_between_members_as_percent_of_their_mean_size": 15.0}}}]}